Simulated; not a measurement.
{"formula": "Sc6CoNi2", "space_group": "Immm", "property": "magnetic ground state among collinear orders", "method": {"name": "r²SCAN", "program": "dft", "known_error": "On metals of V to Ni other than oxides and halides in our tests, it told rightly whether a magnet has a net moment or is an antiferromagnet in 82 of 96, made strong magnets' net moments 14% too large on average, and gave moments to 13 of 22 that have no magnetic order. Its competing phases and elements may have used any of our builds. Put on one zero, their energies agreed within 0.13 meV per atom in nine of ten, but about one magnetic run in fifty ended in another state."}, "notes": ["The moments are spins alone, and a site's is that within a sphere whose radius is about 0.4 of its atom's shortest bond.", "A label such as Sc1 counts that element's sites, in the structure's order.", "r²SCAN puts the magnetic metals Cr, Fe and Co too low in energy beside many of their compounds, so one that has been made can seem unstable, most of all where that element is among its competing phases.", "Plain r²SCAN's moments in the antiferromagnetic metals that we tested were about right where the measured ones are large, but 1 to 2 μB too high where those are about 2 μB or less. Plain r²SCAN also gives moments, small or large, to many metals that have no magnetic order."], "caution": "Some of these results are doubtful; see the notes after them.", "values": {"magnetic_order": "antiferromagnetic", "kind_of_order_is_decided_in_this_method": true, "net_moment_μB_per_formula_unit": 0.0, "site_moments_μB": {"Sc1": [0.06, -0.06], "Sc2": [0.11, -0.11], "Sc3": [0.1, -0.1], "Co1": [1.36, -1.36], "Co2": [1.17, -1.17], "Ni1": [0.12, -0.12]}, "list_of_orders": [{"order": "the ground state's order (spins opposed in all of the Co1–Co2 pairs at 4.40 Å and none at 6.19 Å)", "energy_meV_per_magnetic_atom": -21}, {"order": "spins opposed in all of the Co1–Co2 pairs at 4.40 Å and all at 6.19 Å", "energy_meV_per_magnetic_atom": -14.9}, {"order": "spins opposed in none of the Co1–Co2 pairs at 4.40 Å and all at 6.19 Å", "energy_meV_per_magnetic_atom": -10.5}, {"order": "parallel spins on Co1 and Co2", "energy_meV_per_magnetic_atom": 0}]}, "structure": {"cell": {"a": 8.691, "b": 8.779, "c": 8.831}, "sites": [["Sc", "8l", 0, 0.3291, 0.2952], ["Sc", "8m", 0.1756, 0, 0.2618], ["Sc", "8n", 0.1883, 0.2574, 0], ["Co", "2a", 0, 0, 0], ["Co", "2d", 0.5, 0, 0.5], ["Ni", "4e", 0.3478, 0, 0], ["Ni", "4h", 0, 0.126, 0.5]], "relaxed_in": "r²SCAN", "starting_structure": "a calculated one from the Alexandria database"}, "ground_state": {"method": "r²SCAN", "program": "dft", "energy_above_hull_meV_per_atom": 38}, "notes_on_the_results": {"notes": ["By their coarse meshes of k-points, the list's energies can be several meV off.", "Spins are opposed in all of the Co1–Co2 pairs at 4.39 Å and in none at 6.20 Å. The spins form alternating (010) layers, 4.4 Å apart.", "This is the lowest state found from eight collinear starts. The list's distances and energies, per Co, are from rougher runs with fewer k-points, on the structure relaxed from parallel spins. With the two compared states relaxed and with the full k-points, this state lies 24 meV per Co below the state whose large Co spins are parallel. The list leaves out further states, from +10.2 up."]}}